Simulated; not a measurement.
{"formula": "InSb2Se4Br", "space_group": "C2/m", "property": "an insulator's band gap by Slater's half-occupation idea, a semilocal stand-in for GW", "method": {"name": "the DFT-1/2 method, starting from the crystal as relaxed in r²SCAN+rVV10", "program": "VASP 6.6.1; Quantum ESPRESSO 7.5 for the free atoms' tabulated potentials", "run_in": "PBEsol-1/2", "in_general": "Ferreira, Marques and Teles's method (2008) adds to PBEsol the change in an atom's potential on losing half an electron, cut off to give the widest gap. It is self-consistent, without spin–orbit coupling. Against Tran and Blaha's measured gaps (2017), ours average 0.3 eV too wide for 32 semiconductors (at worst 1.0), and too narrow for five wide-gap oxides (0.5), seven wide-gap halides (1.0), and copper(I) oxide and halides (0.9). Quantum ESPRESSO's atomic code gives that change in the potential, and VASP the levels. Our own scripts trim the change, add it to the PAW data, choose the shells and radii, and find the band edges.", "caveats": ["Its base functional and its rule for d shells were kept here partly because the alternatives overshot measured gaps further, and this crystal may have been among those compared."]}, "notes": ["In plain PBEsol, the valence top's projection on the atoms' orbitals is 74% Se p and 16% Sb s. Half an electron was taken from Se 4p."], "caution": "Some of these results are doubtful; see the notes after them.", "structure": {"cell": {"a": 20.929, "b": 4.005, "c": 12.056, "beta": 118.65}, "sites": [["In", "4i", 0.1636, 0, 0.4394], ["Sb", "4i", 0.2038, 0, 0.0933], ["Sb", "4i", 0.4523, 0, 0.2222], ["Se", "4i", 0.0381, 0, 0.2162], ["Se", "4i", 0.1798, 0, 0.8594], ["Se", "4i", 0.2877, 0, 0.6556], ["Se", "4i", 0.4015, 0, 0.9768], ["Br", "4i", 0.395, 0, 0.4669]], "relaxed_in": "r²SCAN+rVV10", "starting_structure": "a measured one from the Crystallography Open Database"}, "values": {"band_gap_in_PBEsol-1/2_in_eV": 1.81, "excess_of_the_least_direct_gap_over_the_band_gap_in_PBEsol-1/2_in_eV": 0.11}, "notes_on_the_results": {"notes": ["Band gap in PBEsol-1/2, by VASP, on the structure that r²SCAN+rVV10 gave: 1.81 eV, indirect, from a point near k = (0.32, 0, 0.13) to a point near k = (0.67, 0, −0.5). At their nearest, the two edges' k-points lie 0.29 Å⁻¹ apart. The least direct gap is 1.91 eV, at a point near k = (0.5, 0, −0.5). Here k is in the reciprocal axes of the conventional cell.", "The radius was scanned on a coarser k-mesh, where plain PBEsol gives a gap of 0.97 eV. With Se 4p's potential cut off at 1.66, 1.94 and 2.27 Å, the gap is 1.72, 1.82 and 1.64 eV, so 1.90 Å was taken, at the peak of a curve through those.", "With the correction, the projection is 70% Se p and 17% Sb s at the valence top, and 44% Sb p, 17% In s, 13% Se p and 12% Se s at the conduction bottom. The tin and lead chalcogenides that we tested have such a top too, and their gaps came out too wide by about 0.6 eV or more, partly for want of spin–orbit coupling.", "Band gap in r²SCAN+rVV10 itself, by our DFT code in the ground state: 1.27 eV, indirect, from a point near k = (0.52, 0, 0.04) to a point near k = (0.67, 0, −0.5)."], "on_the_method": {"caveats": ["With the correction, the projection is 70% Se p and 17% Sb s at the valence top, and 44% Sb p, 17% In s, 13% Se p and 12% Se s at the conduction bottom. The tin and lead chalcogenides that we tested have such a top too, and their gaps came out too wide by about 0.6 eV or more, partly for want of spin–orbit coupling."]}}, "run_times": {"this_calculation": ["VASP, PBEsol-1/2 ground state and band-edge search, with the coarser runs that choose the correction (16 atoms, 24 k-points): 11 min on 16 vCPUs (AMD EPYC)."]}}